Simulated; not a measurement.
{"material": "Pt(111) on AlF₃(01−12) (rhombohedral trifluoride structure)", "family": "metal films on oxides and halides", "design": {"metal": "Pt(111)", "substrate": "AlF3(01-12)"}, "interface": "Pt(111) on AlF₃(01−12) (rhombohedral trifluoride structure)", "metal_structure": "fcc", "model": "A clean film on a clean face, at 0 K. It is strained to a common cell with at least six of its atoms to a layer, and never to a smaller one or a multiple of that, even where the two lattices match, so it usually meets the face at many different sites. The work of adhesion is the work to part them, or twice the metal's surface energy if that is less. The contact angle follows from it by the Young–Dupré equation.", "method": "r²SCAN+rVV10 with PAW at 450 eV, in the DFT code. The learned potential PET-MAD searched for the face's reconstruction and the film's placing, and DFT relaxed the lowest that it found, with the ceramic's lower half held and the film's outer layers rigid. There is no dipole correction. Each material's crystal and surface energy, and an insulator's band edges, were calculated once beforehand, and aren't among this design's timed runs.", "check_against_measurements": {"summary": "The work of adhesion was compared with published wetting, mostly read at second hand (Harding 1970, Ogino 1973, Li 1992, Gladkikh 2015, and others). Nearly all is of liquid drops, whose works were divided by 0.78, the median ratio of the liquids' measured tensions to the calculated surface energies. On 46 pairs, changes were 0.73 J/m² off, against 0.84 for predicting none, but changes of substrate alone were no better than predicting none, and Fe, Co and Ni on silica came out about 1 J/m² too low. So the least change is supported only for a change of metal. A single contact angle, fitted to all pairs, does better, at 0.60. Pairs that reacted in the laboratory were left out, though some are allowed here, such as Ti on MgO. The angle was not scored, and the height and the barrier are unchecked. Three pairs that were found later, on Y₂O₃ and BaTiO₃, were missed by 0.4 to 0.6 J/m², and leave those figures nearly as they are. Only 16 of the listed crystals were compared, so the rest are unchecked, as are films of Sb, Bi and compounds.", "properties": {"work of adhesion": {"bar": "missed, with an error in a change of 0.73 J/m² where at most 0.45 was allowed, and 73% of signs right where 80% were needed", "least_change_taken_as_resolved": "0.8 J/m²"}}, "failed": {"a work of adhesion's change between two substrates": "an error in a change of 0.68 J/m², against a bar of 0.45 and 0.60 for predicting no change"}}, "known_limit": "The work to part is the strained film's, while the metal's surface energy is the unstrained one. The contact angle, the cap on the work of adhesion and any interface energy therefore mix the two, and may be biased where the strain changes the film's area by over 5%, as it does in this cell. The size of that bias wasn't calculated.", "warnings": ["This face is polar, so half of its outermost plane was moved to the slab's other side. A real one may be compensated otherwise."], "work_of_adhesion_J_per_m2": 0.35, "work_to_part_J_per_m2": 0.35, "work_to_part_before_sides_relax_J_per_m2": 0.36, "work_to_part_by_PET_MAD_J_per_m2": 0.21, "given_back_as_sides_relax_J_per_m2": {"film": 0.01, "ceramic": 0.01}, "contact_angle_degrees": 147, "metal_surface_energy_J_per_m2": 2.1, "ceramic_surface_energy_mean_of_both_faces_J_per_m2": 1.2, "first_layer_above_highest_ceramic_atom_angstrom": 2.36, "first_layer_to_nearest_ceramic_atom": {"Pt–F": {"least_angstrom": 2.64, "mean_angstrom": 3.02, "film_atoms": 10, "film_atoms_near_the_least": 5, "near_means_within_angstrom": 0.35}, "Pt–Al": {"least_angstrom": 4.12, "mean_angstrom": 4.3, "film_atoms": 10, "film_atoms_near_the_least": 10, "near_means_within_angstrom": 0.35}}, "in_the_top_angstrom_of_a_cell_of_the_bare_face": "1 F", "area_angstrom2": 72.1, "film_principal_strains": [0.0404, 0.0378], "angle_as_laid_between_film_shortest_in_plane_bond_and_face_shortest_repeat_degrees": 0.0, "k_mesh": [5, 2, 1], "electron_barrier_with_HSE06_edges_eV": 2.6, "ceramic_HSE06_gap_on_its_mesh_eV": 10.71, "barrier_range_over_the_middle_atoms_eV": 1.2, "barrier_definition": "The bulk's HSE06 conduction edge, lined up on the electrostatic potential at the slab's middle atoms, less the slab's r²SCAN+rVV10 Fermi level. The range is the span of those atoms' line-ups. That span is between single sites of a thin, relaxed slab, and isn't the mean's error. In 173 test designs the innermost atoms alone moved the mean by at most about 0.25 eV.", "bulk_HSE06_and_r2SCAN_edges_seconds_on_16_CPUs": 45, "crystals": ["AlF₃ is indexed in R-3c, with a = 4.802 Å, c = 12.491 Å, as DFT relaxed it. It started from the Crystallography Open Database's entry 1000467, which PET-MAD relaxed first."], "structure_relaxed_by_PET_MAD": {"cell_angstrom": [[0.0, 5.002, 0.0], [-14.405, 0.0, 0.0], [0.0, 0.0, 30.605]], "elements": ["F", "F", "F", "F", "F", "F", "F", "F", "F", "Al", "Al", "Al", "Al", "Al", "Al", "F", "F", "F", "F", "F", "F", "F", "F", "F", "F", "F", "F", "F", "F", "F", "F", "F", "F", "Al", "Al", "Al", "Al", "Al", "Al", "F", "F", "F", "F", "F", "F", "F", "F", "F", "F", "F", "F", "F", "F", "F", "F", "F", "F", "Al", "Al", "Al", "Al", "Al", "Al", "F", "F", "F", "F", "F", "F", "F", "F", "F", "Pt", "Pt", "Pt", "Pt", "Pt", "Pt", "Pt", "Pt", "Pt", "Pt", "Pt", "Pt", "Pt", "Pt", "Pt", "Pt", "Pt", "Pt", "Pt", "Pt", "Pt", "Pt", "Pt", "Pt", "Pt", "Pt", "Pt", "Pt", "Pt", "Pt", "Pt", "Pt", "Pt", "Pt", "Pt", "Pt", "Pt", "Pt", "Pt", "Pt"], "positions_angstrom": [[-6.719, 2.199, 5.5], [-1.917, 2.199, 5.5], [-11.52, 2.199, 5.5], [-8.314, 0.629, 6.813], [-3.512, 0.629, 6.813], [-13.115, 0.629, 6.813], [-8.71, 3.173, 6.856], [-3.908, 3.173, 6.856], [-13.511, 3.173, 6.856], [-9.601, 4.584, 7.382], [-4.8, 4.584, 7.382], [-14.403, 4.584, 7.382], [-7.235, 2.1, 7.082], [-2.433, 2.1, 7.082], [-12.036, 2.1, 7.082], [-6.246, 3.596, 7.564], [-1.445, 3.596, 7.564], [-11.048, 3.596, 7.564], [-5.834, 0.99, 7.54], [-1.032, 0.99, 7.54], [-10.636, 0.99, 7.54], [-7.662, 2.004, 8.924], [-2.861, 2.004, 8.924], [-12.464, 2.004, 8.924], [-9.056, 4.514, 9.027], [-4.255, 4.514, 9.027], [-13.858, 4.514, 9.027], [-5.759, 2.928, 10.357], [-0.957, 2.928, 10.357], [-10.56, 2.928, 10.357], [-6.245, 0.427, 10.357], [-1.443, 0.427, 10.357], [-11.046, 0.427, 10.357], [-7.202, 1.911, 10.707], [-2.401, 1.911, 10.707], [-12.004, 1.911, 10.707], [-9.603, 4.412, 10.707], [-4.802, 4.412, 10.707], [0.0, 4.412, 10.707], [-8.164, 3.378, 11.104], [-3.362, 3.378, 11.104], [-12.966, 3.378, 11.105], [-8.633, 0.889, 11.105], [-3.832, 0.889, 11.104], [-13.434, 0.889, 11.104], [-5.269, 4.313, 12.521], [-0.471, 4.318, 12.521], [-10.072, 4.322, 12.522], [-6.63, 1.803, 12.404], [-1.831, 1.809, 12.406], [-11.432, 1.807, 12.406], [-8.223, 0.318, 13.946], [-3.418, 0.31, 13.917], [-13.026, 0.316, 13.924], [-8.652, 2.714, 13.872], [-3.851, 2.708, 13.91], [-13.451, 2.714, 13.886], [-9.644, 4.215, 14.327], [-4.845, 4.221, 14.327], [-0.041, 4.217, 14.328], [-7.192, 1.737, 14.035], [-2.389, 1.73, 14.036], [-11.992, 1.733, 14.038], [-6.322, 3.155, 14.598], [-1.514, 3.146, 14.603], [-11.118, 3.146, 14.603], [-5.9, 0.703, 14.643], [-1.102, 0.693, 14.65], [-10.706, 0.691, 14.651], [-9.131, 4.088, 15.939], [-4.349, 4.127, 15.945], [-13.934, 4.104, 15.942], [-3.958, 7.807, 18.516], [-2.52, 5.305, 18.53], [-6.848, 7.82, 18.524], [-5.409, 5.325, 18.525], [-9.742, 7.809, 18.52], [-8.287, 5.331, 18.513], [-12.598, 7.806, 18.519], [-11.173, 5.3, 18.53], [-15.5, 7.818, 18.53], [-14.053, 5.341, 18.522], [-3.973, 4.472, 20.71], [-2.535, 6.978, 20.7], [-6.854, 4.478, 20.703], [-5.412, 6.975, 20.701], [-9.729, 4.475, 20.71], [-8.292, 6.973, 20.7], [-12.614, 4.47, 20.708], [-11.172, 6.977, 20.698], [-15.493, 4.476, 20.711], [-14.052, 6.97, 20.702], [-3.972, 6.14, 22.839], [-2.531, 3.639, 22.839], [-6.853, 6.14, 22.839], [-5.412, 3.639, 22.839], [-9.734, 6.14, 22.839], [-8.293, 3.639, 22.839], [-12.614, 6.14, 22.839], [-11.174, 3.639, 22.839], [-15.495, 6.14, 22.839], [-14.055, 3.639, 22.839], [-3.972, 7.807, 25.105], [-2.531, 5.306, 25.105], [-6.853, 7.807, 25.105], [-5.412, 5.306, 25.105], [-9.734, 7.807, 25.105], [-8.293, 5.306, 25.105], [-12.614, 7.807, 25.105], [-11.174, 5.306, 25.105], [-15.495, 7.807, 25.105], [-14.055, 5.306, 25.105]]}, "structure_relaxed_by_DFT": {"cell_angstrom": [[0.0, 5.002, 0.0], [-14.405, 0.0, 0.0], [0.0, 0.0, 30.605]], "elements": ["F", "F", "F", "F", "F", "F", "F", "F", "F", "Al", "Al", "Al", "Al", "Al", "Al", "F", "F", "F", "F", "F", "F", "F", "F", "F", "F", "F", "F", "F", "F", "F", "F", "F", "F", "Al", "Al", "Al", "Al", "Al", "Al", "F", "F", "F", "F", "F", "F", "F", "F", "F", "F", "F", "F", "F", "F", "F", "F", "F", "F", "Al", "Al", "Al", "Al", "Al", "Al", "F", "F", "F", "F", "F", "F", "F", "F", "F", "Pt", "Pt", "Pt", "Pt", "Pt", "Pt", "Pt", "Pt", "Pt", "Pt", "Pt", "Pt", "Pt", "Pt", "Pt", "Pt", "Pt", "Pt", "Pt", "Pt", "Pt", "Pt", "Pt", "Pt", "Pt", "Pt", "Pt", "Pt", "Pt", "Pt", "Pt", "Pt", "Pt", "Pt", "Pt", "Pt", "Pt", "Pt", "Pt", "Pt"], "positions_angstrom": [[-6.719, 2.199, 5.5], [-1.917, 2.199, 5.5], [-11.52, 2.199, 5.5], [-8.314, 0.629, 6.813], [-3.512, 0.629, 6.813], [-13.115, 0.629, 6.813], [-8.71, 3.173, 6.856], [-3.908, 3.173, 6.856], [-13.511, 3.173, 6.856], [-9.601, 4.584, 7.382], [-4.8, 4.584, 7.382], [-14.403, 4.584, 7.382], [-7.235, 2.1, 7.082], [-2.433, 2.1, 7.082], [-12.036, 2.1, 7.082], [-6.246, 3.596, 7.564], [-1.445, 3.596, 7.564], [-11.048, 3.596, 7.564], [-5.834, 0.99, 7.54], [-1.032, 0.99, 7.54], [-10.636, 0.99, 7.54], [-7.662, 2.004, 8.924], [-2.861, 2.004, 8.924], [-12.464, 2.004, 8.924], [-9.056, 4.514, 9.027], [-4.255, 4.514, 9.027], [-13.858, 4.514, 9.027], [-5.759, 2.928, 10.357], [-0.957, 2.928, 10.357], [-10.56, 2.928, 10.357], [-6.245, 0.427, 10.357], [-1.443, 0.427, 10.357], [-11.046, 0.427, 10.357], [-7.202, 1.911, 10.707], [-2.401, 1.911, 10.707], [-12.004, 1.911, 10.707], [-9.603, 4.412, 10.707], [-4.802, 4.412, 10.707], [0.0, 4.412, 10.707], [-8.159, 3.385, 11.07], [-3.358, 3.385, 11.07], [-12.961, 3.384, 11.069], [-8.638, 0.896, 11.07], [-3.837, 0.896, 11.069], [-13.44, 0.896, 11.069], [-5.262, 4.32, 12.485], [-0.457, 4.316, 12.486], [-10.069, 4.319, 12.482], [-6.649, 1.81, 12.394], [-1.86, 1.814, 12.4], [-11.462, 1.817, 12.402], [-8.217, 0.32, 13.854], [-3.423, 0.331, 13.886], [-13.016, 0.329, 13.864], [-8.645, 2.719, 13.834], [-3.838, 2.733, 13.865], [-13.436, 2.733, 13.887], [-9.622, 4.222, 14.296], [-4.835, 4.227, 14.303], [-0.024, 4.236, 14.304], [-7.195, 1.737, 14.047], [-2.392, 1.746, 14.061], [-11.986, 1.74, 14.066], [-6.304, 3.16, 14.551], [-1.488, 3.164, 14.563], [-11.086, 3.157, 14.568], [-5.894, 0.694, 14.597], [-1.087, 0.7, 14.59], [-10.684, 0.688, 14.6], [-9.064, 4.114, 15.877], [-4.317, 4.122, 15.896], [-13.903, 4.179, 15.901], [-3.951, 7.767, 18.252], [-2.51, 5.306, 18.257], [-6.848, 7.838, 18.263], [-5.428, 5.337, 18.268], [-9.757, 7.781, 18.256], [-8.282, 5.361, 18.262], [-12.585, 7.778, 18.247], [-11.187, 5.288, 18.257], [-15.518, 7.808, 18.256], [-14.057, 5.358, 18.254], [-3.972, 4.458, 20.405], [-2.536, 6.958, 20.418], [-6.856, 4.475, 20.42], [-5.41, 6.971, 20.418], [-9.731, 4.46, 20.408], [-8.293, 6.975, 20.418], [-12.622, 4.451, 20.411], [-11.17, 6.953, 20.416], [-15.489, 4.462, 20.417], [-14.055, 6.964, 20.41], [-3.972, 6.12, 22.517], [-2.532, 3.619, 22.517], [-6.853, 6.12, 22.517], [-5.413, 3.619, 22.517], [-9.734, 6.12, 22.517], [-8.294, 3.619, 22.517], [-12.615, 6.12, 22.517], [-11.175, 3.619, 22.517], [-15.496, 6.12, 22.517], [-14.056, 3.619, 22.517], [-3.972, 7.788, 24.784], [-2.532, 5.286, 24.784], [-6.853, 7.788, 24.784], [-5.413, 5.286, 24.784], [-9.734, 7.788, 24.784], [-8.294, 5.286, 24.784], [-12.615, 7.788, 24.784], [-11.175, 5.286, 24.784], [-15.496, 7.788, 24.784], [-14.056, 5.286, 24.784]]}, "run_times": ["search of a film's placings with PET-MAD (112 atoms): 37 s on 16 vCPUs (Intel Xeon).", "r²SCAN+rVV10 relaxation of a slab, 5 runs (40 to 112 atoms): 40 to 371 s each on 16 vCPUs (AMD EPYC, Intel Xeon).", "r²SCAN+rVV10 levels of a slab (112 atoms): 55 s on 16 vCPUs (AMD EPYC)."]}